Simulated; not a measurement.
{"formula": "Ni2SnP", "space_group": "Pnma", "property": "optical response and colour of a metal", "method": {"name": "r²SCAN", "program": "dft", "known_error": "In our tests on 21 metals, its reflectance near 633 nm missed the measured one by 4 percentage points in the median, but by 19 to 28 in copper, TiN and AuAl₂, and in an earlier test by 38 in VN."}, "notes": ["The spectrum is that of independent particles, without local fields or spin–orbit coupling. The free electrons' damping isn't calculated, but taken as 0.1 eV. The transitions between bands are smeared by 0.1 eV, and their lifetimes, which would smooth peaks and dips, are left out.", "A reflectance is a flat surface's at normal incidence, and the colour is that of its mirror reflection in daylight. They and ε are means over polarisations. The film is free-standing and has that mean ε, and the sunlight is AM1.5G. The sphere is far smaller than the wavelength, and a value for a range is a mean over photon energy.", "The lowest plasmon is taken as the first energy at which ε₁ rises through zero with an ε₂ under 2, or under 5 if that zero is sharp. The strongest peak of energy loss can lie far higher. Over 8 eV ε₁ often grazes zero, so the plasmon can be many eV wide, and another zero could have counted. Its energy hasn't been tested against measurement."], "structure": {"cell": {"a": 12.931, "b": 3.555, "c": 5.046}, "sites": [["Ni", "4c", 0.0795, 0.25, 0.014], ["Ni", "4c", 0.1133, 0.25, 0.5004], ["Sn", "4c", 0.2941, 0.25, 0.2892], ["P", "4c", 0.4577, 0.25, 0.7862]], "relaxed_in": "r²SCAN", "starting_structure": "a calculated one from the Materials Project"}, "values": {"unscreened_plasma_energy_of_free_electrons_eV": 4.54, "least_unscreened_plasma_energy_over_polarisations_eV": 3.23, "polarisation_of_plasmon_and_onset": "along b", "lowest_plasmon_eV": 18.65, "interband_onset_eV": null, "reflectance_percent": {"450 nm": 50, "550 nm": 56, "633 nm": 60, "650 nm": 61}, "permittivity_at_633_nm": {"ε1": -3.9, "ε2": 20}, "interband_ε2": {"0.5 eV": 60, "0.75 eV": 32, "1 eV": 29, "1.25 eV": 36, "1.5 eV": 32, "2 eV": 19, "3 eV": 13, "5 eV": 9.6}, "plasmonic_quality_−ε1/ε2_at_633_nm": 0.2, "colour_CIELAB": {"L*": 80, "a*": 2, "b*": 6, "C*": 6}, "sunlight_absorbed_by_an_opaque_piece_percent": 39, "daylight_through_a_10_nm_film_percent": 25, "width_of_hyperbolic_range_eV": 0.0, "absorption_of_a_small_sphere_in_water_um2_per_um3": {"400 to 700 nm": 16, "700 to 1350 nm": 4.1}, "mean_interband_ε2_from_800_to_2500_nm": 35}, "ground_state": {"method": "r²SCAN", "program": "dft", "energy_above_hull_meV_per_atom": 0, "magnetic_order": "none"}, "notes_on_the_results": {"notes": ["The free electrons' plasma energy is 4.54 eV (3.9 along a, 6.0 along b and 3.2 along c). The plasmon is given for light polarised along b, where the crystal conducts best. That polarisation's ε₁ first rises through zero at 3.31 eV, but with an ε₂ of 11 that is too damped to count as a plasmon. The lowest zero that is sharp, or has little loss, is the plasmon at 18.65 eV.", "Up to 8 eV, the mean ε₂ of the transitions between bands has local peaks of 37 at 1.3 eV and 15 at 3.8 eV. For light polarised along b, the ε₂ of the transitions between bands is already over 1 at 0.3 eV, the lowest energy that is looked at, so no onset is given. A clear window, in which it stays under 1 just above the plasmon, is looked for only where the plasmon lies under 5 eV.", "At 633 nm, by axis, ε is −10 + 20i along a, −9.8 + 18i along b and 8.5 + 22i along c. Depending on the polarisation, it reflects 65% along a, 65% along b and 51% along c, a contrast of 15 points by the unrounded values.", "The absorption of a small sphere of it in water has no strong, clear peak between 0.5 and 5 eV, but rises to 56 μm² per μm³ by 5 eV. The sphere's plasmon needs ε₁ near −3.5 and a small ε₂.", "From 0.80 eV to 3.31 eV, ε₁ is negative for one polarisation and positive for another, and that is the widest of several such stretches. But to count as hyperbolic it has to be larger in size than ε₂ in both, and no such range is 0.05 eV wide. Within that stretch it comes nearest at 1.03 eV, where ε is −0.16 + 47i along a, −16 + 28i along b and 11 + 20i along c."]}, "run_times": {"this_property": ["r²SCAN single point with independent-particle optics (16 atoms, 288 k-points, 112 empty bands): 24 min on 16 vCPUs (AMD EPYC)."]}}